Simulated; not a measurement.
{"formula": "Ca2MgAu", "space_group": "P4/mmm", "property": "relaxed structure and formation energy", "method": {"name": "r²SCAN", "program": "dft", "known_error": "On alloys and other crystals with few anions or none in our tests, it missed measured formation enthalpies by 0.05 eV per atom and volumes by 1.5% on average. Its competing phases and elements may have used any of our builds. Put on one zero, their energies agreed within 0.13 meV per atom in nine of ten, but about one magnetic run in fifty ended in another state."}, "notes": ["A learned potential took the relaxation's first steps, and DFT finished it. No distortion of lower symmetry was looked for, except any that an order of spins or orbitals brings, so the crystal may be unstable against one.", "The values with spin–orbit coupling rest on a further run, with no atom moved. All the others leave it out.", "The hull is built from a list of measured and predicted phases of these elements, in the same method. Most of those were relaxed by a learned potential and then loosely by DFT, which in a few left the potential's cell as it was.", "In our tests the cohesive energies of 22 transition metals missed by 0.4 eV per atom on average, and a compound carries its elements' errors in proportion.", "The states at the Fermi level are averaged over about 0.1 eV.", "The formation energy is relative to fcc Ca, hcp Mg and fcc Au.", "Our list of phases has no other structure of this formula, so none was compared."], "values": {"formation_energy_eV_per_atom": -0.453, "energy_above_hull_meV_per_atom": 79, "cohesive_energy_eV_per_atom": 2.78, "band_gap_eV": 0.0, "states_at_fermi_level_per_eV_per_atom": 0.67, "unenhanced_sommerfeld_coefficient_mJ_per_K2_per_mol_of_atoms": 1.57, "density_g_per_cm3": 4.61, "volume_Å3_per_atom": 27.16, "magnetic_order": "none", "formation_energy_with_spin_orbit_eV_per_atom": -0.461, "band_gap_with_spin_orbit_eV": 0.0, "states_at_fermi_level_with_spin_orbit_per_eV_per_atom": 0.65, "dimensions_of_bonding": 3, "is_polar": false, "nearest_neighbours_Å": {"Ca–Au": 3.11, "Ca–Mg": 3.48}, "neighbours": {"Ca": "4 Au at 3.11 Å, 5 Ca (1 at 3.45 and 4 at 3.66 Å) and 4 Mg at 3.48 Å", "Mg": "8 Ca at 3.48 Å and 4 Mg at 3.66 Å", "Au": "8 Ca at 3.11 Å [cube]"}, "shortest_distances_of_other_pairs_Å": {"Au–Au": 3.66}, "lowest_mixture_of_other_formulas": [{"formula": "Ca5Au2", "space_group": "C2/c", "share_of_atoms": 0.438, "formation_energy_eV_per_atom": -0.573, "structure_is_from": "the Materials Project"}, {"formula": "CaMgAu", "space_group": "Pnma", "share_of_atoms": 0.375, "formation_energy_eV_per_atom": -0.685, "structure_is_from": "OQMD"}, {"formula": "CaMg2", "space_group": "P6_3/mmc", "share_of_atoms": 0.188, "formation_energy_eV_per_atom": -0.131, "structure_is_from": "the Materials Project"}], "energy_above_that_mixture_meV_per_atom": 79}, "structure": {"cell": {"a": 3.66, "c": 8.109}, "sites": [["Ca", "2g", 0, 0, 0.2873], ["Mg", "1c", 0.5, 0.5, 0], ["Au", "1d", 0.5, 0.5, 0.5]], "relaxed_in": "r²SCAN", "before_relaxation": {"source": "a calculated one from the Alexandria database", "space_group": "P4/mmm", "cell": {"a": 3.719, "c": 7.907}, "sites": [["Ca", "2g", 0, 0, 0.2815], ["Mg", "1c", 0.5, 0.5, 0], ["Au", "1d", 0.5, 0.5, 0.5]]}}, "notes_on_the_results": {"notes": ["No lower state came from starting with parallel or opposed spins. The first, coarse run had moments, which died in the relaxation."]}, "run_times": {"relaxation_and_ground_state": ["The learned potential PET-MAD, first guess at the structure, which DFT may not use (4 atoms): 8 s on 4 vCPUs (AMD EPYC).", "r²SCAN single point, 11 runs: from 6 s (4 atoms, 300 k-points, light settings) to 34 s (8 atoms, 192 k-points, spin-polarised, light settings) on 4 vCPUs (Intel Xeon), summing to 2.4 min.", "r²SCAN relaxation, 2 runs (4 atoms, 384 k-points, spin-polarised, 7 steps): 26 to 29 s each on 4 vCPUs (Intel Xeon).", "r²SCAN relaxation (4 atoms, 1,960 k-points, 8 steps): 24 s on 16 vCPUs (Intel Xeon).", "r²SCAN single point with band energies (4 atoms, 384 k-points, bands at 205 k-points): 10 s on 4 vCPUs (Intel Xeon).", "r²SCAN single point with density of states (4 atoms, 1,694 k-points): 18 s on 4 vCPUs (Intel Xeon).", "r²SCAN+SOC single point with density of states (4 atoms, 1,694 k-points): 36 s on 16 vCPUs (Intel Xeon).", "Together these used 31 vCPU-minutes."]}}